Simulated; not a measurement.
{"formula": "MnPt2Cu", "space_group": "I4/mmm", "property": "relaxed structure and formation energy", "method": {"name": "r²SCAN", "program": "our DFT code", "known_error": "On magnetic metals in our tests, it missed measured formation enthalpies by 0.08 eV per atom and volumes by 2% on average. Its competing phases and elements may have used any of our builds. Put on one zero, their energies agreed within 0.13 meV per atom in nine of ten, but about one magnetic run in fifty ended in another state."}, "notes": ["A learned potential took the relaxation's first steps, and DFT finished it. No distortion of lower symmetry was looked for, except any that an order of spins or orbitals brings, so the crystal may be unstable against one.", "The values with spin–orbit coupling rest on a further run, with no atom moved and the spins started along c. All the others leave it out. In our tests on six compounds, our DFT code and VASP differed by 0.01 eV per atom on average in the coupling's effect on the formation energy.", "The hull is built from a list of measured and predicted phases of these elements, in the same method. Most of those were relaxed by a learned potential and then loosely by DFT, which in a few left the potential's cell as it was.", "In our tests the cohesive energies of 22 transition metals missed by 0.4 eV per atom on average, and a compound carries its elements' errors in proportion.", "The states at the Fermi level are averaged over about 0.1 eV.", "The formation energy is relative to antiferromagnetic δ-Mn (lower in r²SCAN than its usual form), fcc Pt and fcc Cu.", "A non-collinear magnetic order, of which none was calculated, may be lower.", "r²SCAN can give a metal moments that are too large, or that the real one lacks, and can choose the wrong order."], "caution": "Some of these results are doubtful; see the notes after them.", "values": {"formation_energy_eV_per_atom": -0.488, "energy_above_hull_meV_per_atom": 0, "cohesive_energy_eV_per_atom": 5.11, "band_gap_eV": 0.0, "states_at_fermi_level_per_eV_per_atom": 0.38, "unenhanced_sommerfeld_coefficient_mJ_per_K2_per_mol_of_atoms": 0.9, "density_g_per_cm3": 15.0, "volume_Å3_per_atom": 14.08, "magnetic_order": "antiferromagnetic", "kind_of_order_is_decided_in_this_method": true, "net_moment_μB_per_formula_unit": 0.0, "formation_energy_with_spin_orbit_eV_per_atom": -0.468, "band_gap_with_spin_orbit_eV": 0.0, "states_at_fermi_level_with_spin_orbit_per_eV_per_atom": 0.4, "dimensions_of_bonding": 3, "is_polar": false, "nearest_neighbours_Å": {"Mn–Pt": 2.68, "Pt–Cu": 2.68}, "neighbours": {"Mn": "8 Pt at 2.68 Å and 4 Cu at 2.78 Å [cuboctahedron]", "Pt": "4 Mn at 2.68 Å, 4 Cu at 2.68 Å and 4 Pt at 2.78 Å [cuboctahedron]", "Cu": "8 Pt at 2.68 Å and 4 Mn at 2.78 Å [cuboctahedron]"}, "shortest_distances_of_other_pairs_Å": {"Mn–Mn": 3.93, "Cu–Cu": 3.93}, "lowest_mixture_of_other_formulas": [{"formula": "Mn2Pt5Cu", "space_group": "I4/mmm", "share_of_atoms": 0.5, "formation_energy_eV_per_atom": -0.505, "structure_is_by_analogy": true}, {"formula": "PtCu3", "space_group": "Pm-3m", "share_of_atoms": 0.25, "formation_energy_eV_per_atom": -0.158, "structure_is_from": "the Materials Project"}, {"formula": "MnPt", "space_group": "P4/mmm", "share_of_atoms": 0.25, "formation_energy_eV_per_atom": -0.76, "structure_is_from": "the Materials Project"}], "energy_above_that_mixture_meV_per_atom": -6}, "structure": {"cell": {"a": 3.929, "c": 7.295}, "sites": [["Mn", "2a", 0, 0, 0], ["Pt", "4d", 0, 0.5, 0.25], ["Cu", "2b", 0, 0, 0.5]], "relaxed_in": "r²SCAN", "before_relaxation": {"source": "a calculated one from the Alexandria database", "space_group": "I4/mmm", "cell": {"a": 3.963, "c": 7.309}, "sites": [["Mn", "2a", 0, 0, 0], ["Pt", "4d", 0, 0.5, 0.25], ["Cu", "2b", 0, 0, 0.5]]}}, "notes_on_the_results": {"notes": ["Another structure of this formula, one from OQMD in space group P4/mmm, lies 3 meV per atom below the crystal, which counts as a tie, and has nearly the same volume."]}, "run_times": {"relaxation_and_ground_state": ["The learned potential PET-OMat, first guess at the structure, which DFT may not use (4 atoms): 7 s on 4 vCPUs (Intel Xeon).", "Our DFT code, r²SCAN single point, 10 runs (spin-polarised): from 6 s (4 atoms, 144 k-points) to 26 s (8 atoms, 810 k-points) on 4 vCPUs (AMD EPYC), summing to 2.5 min.", "Our DFT code, r²SCAN single point, 2 runs (spin-polarised): 18 s (16 atoms, 256 k-points, light settings) and 24 s (8 atoms, 800 k-points) on 16 vCPUs (AMD EPYC).", "Our DFT code, r²SCAN relaxation (4 atoms, 800 k-points, spin-polarised, 4 steps): 15 s on 4 vCPUs (AMD EPYC).", "Our DFT code, r²SCAN relaxation, 3 runs (spin-polarised, 5 steps): from 15 s (8 atoms, 384 k-points) to 23 s (4 atoms, 3,888 k-points) on 16 vCPUs (AMD EPYC), summing to 55 s.", "Our DFT code, r²SCAN single point with band energies (8 atoms, 800 k-points, bands at 548 k-points, spin-polarised): 39 s on 16 vCPUs (AMD EPYC).", "Our DFT code, r²SCAN single point with density of states (8 atoms, 192 k-points, 1,536-point k-mesh for the density of states, spin-polarised): 17 s on 16 vCPUs (AMD EPYC).", "Our DFT code, r²SCAN+SOC single point with density of states (8 atoms, 192 k-points, 1,536-point k-mesh for the density of states): 59 s on 16 vCPUs (AMD EPYC).", "Together these used 68 vCPU-minutes."]}}